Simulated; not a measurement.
{"series": "the dangling bond left at site 122 in a stack of nitrided SiO₂ on Si(110), and in stacks of the same bonding, by the channel's share of Ge", "what_changes": "the channel's share of Ge", "about": "These values are gathered from the members' own records, and the series may have further members that aren't given here. A pair of members is compared in the methods that have both. The methods disagree on it if two put it in opposite orders, each by more than any stated margin, and it's otherwise too close to tell if one is within that margin. Signs are counted likewise. A percentage is null where the mean size is within the margin. Agreement between methods doesn't show that they're right.", "quantities": [{"quantity": "the level +1/0, in eV over the valence edge that each member names", "methods_and_checks": ["Plane-wave PAW DFT, with waves that fade out about a cutoff of 510 eV and end at 561, the one k-point (¼, ¼, ¼) and 0.01 eV of Gaussian smearing. The meta-GGA r²SCAN and the screened hybrid HSE06 each relaxed all the atoms, at a fixed lattice. Each cell is a periodic stack of 200 to 350 atoms or so, and a charge's images are corrected for in a model of layered dielectrics. Each charge has the lowest form that a search found near that site with the charge kept at the defect. Where a level lies outside the stack's gap, one of its charges is only metastable, and may lie several eV over a form that gives its carrier to the bands. A layer's band edges are calculated apart, in the same functional on a k-mesh, and lined up by the potential at its inner atoms. They are the bulk material's, and lack a thin layer's confinement, though a monolayer's are those of the lone sheet. A crystal's have r²SCAN's shift from spin–orbit coupling, which nothing else has, and a glass's lie in the tails of its bands. Against 10 measured levels of dangling bonds at Si and SiC under SiO₂, HSE06 was 0.58 eV off on average (28% of the gap). That failed our check, as it did no better between like cases than predicting no change. On Si its +1/0 levels were on average 0.31 eV too low (28%), and its 0/−1 levels 0.13 eV too high (12%). On SiC those of a C adatom over a second-layer C, which may not be the measured centre, were 2.01 eV too high (62%). Against 46 measured levels of main-group defects in bulk crystals, placed in the middle of such stacks' channels, HSE06 gave a value for 43, and was 0.13 eV off on average (7% of the gap). That missed our marks, but beat predicting no change between like cases. Against 24 measured levels of transition metals placed likewise, HSE06 was 0.18 eV off on average (13% of the gap). That passed our check. Against 9 measured levels in insulators, which are less surely assigned, HSE06 gave a value for 7, and was 0.54 eV off on average (8% of the insulator's calculated gap), mostly too low. That missed our marks, but beat predicting no change between like cases. Against 36 measured valence offsets at insulators, HSE06 was 0.73 eV off on average (36% of their size), mostly too low. That missed our marks, but beat predicting no change between like cases. HSE06's isotropic hyperfine couplings were a median of 22% from 9 measured ones. That missed our marks, but beat predicting no change between like cases."], "members": [{"member": "0%: a dangling bond on Si, backed by three Si (a centre of the Pb family), 1.0 Å into the Si from interface 2, Si(110) under nitrided SiO₂ (at H122), from the valence edge of Si", "HSE06": 0.08, "HISS": 0.14, "TASK": -0.23, "r²SCAN": -0.12}, {"member": "25%: a dangling bond on Si, backed by two Si and one Ge, 1.0 Å into the Si₀.₇₅Ge₀.₂₅ from interface 2, strained Si₀.₇₅Ge₀.₂₅(110) under nitrided SiO₂ (at H122), from the valence edge of Si₀.₇₅Ge₀.₂₅", "HSE06": -0.13, "HISS": -0.09, "TASK": -0.4, "r²SCAN": -0.29}], "agreement": {"margin": 0.05, "HISS against HSE06": {"on_each_member's_sign": {"agree": 2, "disagree": 0}, "on_each_pair's_order": {"agree": 1, "disagree": 0}, "mean_difference": 0.05, "mean_absolute_difference_as_percent_of_the_mean_size": 47.6, "mean_absolute_difference_in_changes_between_members_as_percent_of_their_mean_size": 9.5}, "TASK against HSE06": {"on_each_member's_sign": {"agree": 1, "disagree": 1}, "on_each_pair's_order": {"agree": 1, "disagree": 0}, "mean_difference": -0.29, "mean_absolute_difference_as_percent_of_the_mean_size": 276.2, "mean_absolute_difference_in_changes_between_members_as_percent_of_their_mean_size": 19.0}, "r²SCAN against HSE06": {"on_each_member's_sign": {"agree": 1, "disagree": 1}, "on_each_pair's_order": {"agree": 1, "disagree": 0}, "mean_difference": -0.18, "mean_absolute_difference_as_percent_of_the_mean_size": 171.4, "mean_absolute_difference_in_changes_between_members_as_percent_of_their_mean_size": 19.0}}}, {"quantity": "the level 0/−1, in eV over the valence edge that each member names", "methods_and_checks": ["Plane-wave PAW DFT, with waves that fade out about a cutoff of 510 eV and end at 561, the one k-point (¼, ¼, ¼) and 0.01 eV of Gaussian smearing. The meta-GGA r²SCAN and the screened hybrid HSE06 each relaxed all the atoms, at a fixed lattice. Each cell is a periodic stack of 200 to 350 atoms or so, and a charge's images are corrected for in a model of layered dielectrics. Each charge has the lowest form that a search found near that site with the charge kept at the defect. Where a level lies outside the stack's gap, one of its charges is only metastable, and may lie several eV over a form that gives its carrier to the bands. A layer's band edges are calculated apart, in the same functional on a k-mesh, and lined up by the potential at its inner atoms. They are the bulk material's, and lack a thin layer's confinement, though a monolayer's are those of the lone sheet. A crystal's have r²SCAN's shift from spin–orbit coupling, which nothing else has, and a glass's lie in the tails of its bands. Against 10 measured levels of dangling bonds at Si and SiC under SiO₂, HSE06 was 0.58 eV off on average (28% of the gap). That failed our check, as it did no better between like cases than predicting no change. On Si its +1/0 levels were on average 0.31 eV too low (28%), and its 0/−1 levels 0.13 eV too high (12%). On SiC those of a C adatom over a second-layer C, which may not be the measured centre, were 2.01 eV too high (62%). Against 46 measured levels of main-group defects in bulk crystals, placed in the middle of such stacks' channels, HSE06 gave a value for 43, and was 0.13 eV off on average (7% of the gap). That missed our marks, but beat predicting no change between like cases. Against 24 measured levels of transition metals placed likewise, HSE06 was 0.18 eV off on average (13% of the gap). That passed our check. Against 9 measured levels in insulators, which are less surely assigned, HSE06 gave a value for 7, and was 0.54 eV off on average (8% of the insulator's calculated gap), mostly too low. That missed our marks, but beat predicting no change between like cases. Against 36 measured valence offsets at insulators, HSE06 was 0.73 eV off on average (36% of their size), mostly too low. That missed our marks, but beat predicting no change between like cases. HSE06's isotropic hyperfine couplings were a median of 22% from 9 measured ones. That missed our marks, but beat predicting no change between like cases."], "members": [{"member": "0%: a dangling bond on Si, backed by three Si (a centre of the Pb family), 1.0 Å into the Si from interface 2, Si(110) under nitrided SiO₂ (at H122), from the valence edge of Si", "HSE06": 0.92, "HISS": 1.25, "TASK": 0.64, "r²SCAN": 0.67}, {"member": "25%: a dangling bond on Si, backed by two Si and one Ge, 1.0 Å into the Si₀.₇₅Ge₀.₂₅ from interface 2, strained Si₀.₇₅Ge₀.₂₅(110) under nitrided SiO₂ (at H122), from the valence edge of Si₀.₇₅Ge₀.₂₅", "HSE06": 0.65, "HISS": 0.97, "TASK": 0.42, "r²SCAN": 0.43}], "agreement": {"margin": 0.05, "HISS against HSE06": {"on_each_member's_sign": {"agree": 2, "disagree": 0}, "on_each_pair's_order": {"agree": 1, "disagree": 0}, "mean_difference": 0.325, "mean_absolute_difference_as_percent_of_the_mean_size": 41.4, "mean_absolute_difference_in_changes_between_members_as_percent_of_their_mean_size": 3.7}, "TASK against HSE06": {"on_each_member's_sign": {"agree": 2, "disagree": 0}, "on_each_pair's_order": {"agree": 1, "disagree": 0}, "mean_difference": -0.255, "mean_absolute_difference_as_percent_of_the_mean_size": 32.5, "mean_absolute_difference_in_changes_between_members_as_percent_of_their_mean_size": 18.5}, "r²SCAN against HSE06": {"on_each_member's_sign": {"agree": 2, "disagree": 0}, "on_each_pair's_order": {"agree": 1, "disagree": 0}, "mean_difference": -0.235, "mean_absolute_difference_as_percent_of_the_mean_size": 29.9, "mean_absolute_difference_in_changes_between_members_as_percent_of_their_mean_size": 11.1}}}, {"quantity": "the formation energy of charge +1, in eV, from the site with its H, with atoms exchanged with their elements and the Fermi level at the valence edge that each member names", "methods_and_checks": ["Plane-wave PAW DFT, with waves that fade out about a cutoff of 510 eV and end at 561, the one k-point (¼, ¼, ¼) and 0.01 eV of Gaussian smearing. The meta-GGA r²SCAN and the screened hybrid HSE06 each relaxed all the atoms, at a fixed lattice. Each cell is a periodic stack of 200 to 350 atoms or so, and a charge's images are corrected for in a model of layered dielectrics. Each charge has the lowest form that a search found near that site with the charge kept at the defect. Where a level lies outside the stack's gap, one of its charges is only metastable, and may lie several eV over a form that gives its carrier to the bands. A layer's band edges are calculated apart, in the same functional on a k-mesh, and lined up by the potential at its inner atoms. They are the bulk material's, and lack a thin layer's confinement, though a monolayer's are those of the lone sheet. A crystal's have r²SCAN's shift from spin–orbit coupling, which nothing else has, and a glass's lie in the tails of its bands. Against 10 measured levels of dangling bonds at Si and SiC under SiO₂, HSE06 was 0.58 eV off on average (28% of the gap). That failed our check, as it did no better between like cases than predicting no change. On Si its +1/0 levels were on average 0.31 eV too low (28%), and its 0/−1 levels 0.13 eV too high (12%). On SiC those of a C adatom over a second-layer C, which may not be the measured centre, were 2.01 eV too high (62%). Against 46 measured levels of main-group defects in bulk crystals, placed in the middle of such stacks' channels, HSE06 gave a value for 43, and was 0.13 eV off on average (7% of the gap). That missed our marks, but beat predicting no change between like cases. Against 24 measured levels of transition metals placed likewise, HSE06 was 0.18 eV off on average (13% of the gap). That passed our check. Against 9 measured levels in insulators, which are less surely assigned, HSE06 gave a value for 7, and was 0.54 eV off on average (8% of the insulator's calculated gap), mostly too low. That missed our marks, but beat predicting no change between like cases. Against 36 measured valence offsets at insulators, HSE06 was 0.73 eV off on average (36% of their size), mostly too low. That missed our marks, but beat predicting no change between like cases. HSE06's isotropic hyperfine couplings were a median of 22% from 9 measured ones. That missed our marks, but beat predicting no change between like cases."], "members": [{"member": "0%: a dangling bond on Si, backed by three Si (a centre of the Pb family), 1.0 Å into the Si from interface 2, Si(110) under nitrided SiO₂ (at H122), from the valence edge of Si", "HSE06": 1.07, "HISS": 1.07, "r²SCAN": 1.2}, {"member": "25%: a dangling bond on Si, backed by two Si and one Ge, 1.0 Å into the Si₀.₇₅Ge₀.₂₅ from interface 2, strained Si₀.₇₅Ge₀.₂₅(110) under nitrided SiO₂ (at H122), from the valence edge of Si₀.₇₅Ge₀.₂₅", "HSE06": 1.29, "HISS": 1.31, "r²SCAN": 1.38}], "agreement": {"margin": 0.05, "all methods": {"on_each_member's_sign": {"agree": 2, "disagree": 0}, "on_each_pair's_order": {"agree": 1, "disagree": 0}}, "HISS against HSE06": {"on_each_member's_sign": {"agree": 2, "disagree": 0}, "on_each_pair's_order": {"agree": 1, "disagree": 0}, "mean_difference": 0.01, "mean_absolute_difference_as_percent_of_the_mean_size": 0.8, "mean_absolute_difference_in_changes_between_members_as_percent_of_their_mean_size": 9.1}, "r²SCAN against HSE06": {"on_each_member's_sign": {"agree": 2, "disagree": 0}, "on_each_pair's_order": {"agree": 1, "disagree": 0}, "mean_difference": 0.11, "mean_absolute_difference_as_percent_of_the_mean_size": 9.3, "mean_absolute_difference_in_changes_between_members_as_percent_of_their_mean_size": 18.2}}}, {"quantity": "the formation energy of charge 0, in eV, from the site with its H, with atoms exchanged with their elements", "methods_and_checks": ["Plane-wave PAW DFT, with waves that fade out about a cutoff of 510 eV and end at 561, the one k-point (¼, ¼, ¼) and 0.01 eV of Gaussian smearing. The meta-GGA r²SCAN and the screened hybrid HSE06 each relaxed all the atoms, at a fixed lattice. Each cell is a periodic stack of 200 to 350 atoms or so, and a charge's images are corrected for in a model of layered dielectrics. Each charge has the lowest form that a search found near that site with the charge kept at the defect. Where a level lies outside the stack's gap, one of its charges is only metastable, and may lie several eV over a form that gives its carrier to the bands. A layer's band edges are calculated apart, in the same functional on a k-mesh, and lined up by the potential at its inner atoms. They are the bulk material's, and lack a thin layer's confinement, though a monolayer's are those of the lone sheet. A crystal's have r²SCAN's shift from spin–orbit coupling, which nothing else has, and a glass's lie in the tails of its bands. Against 10 measured levels of dangling bonds at Si and SiC under SiO₂, HSE06 was 0.58 eV off on average (28% of the gap). That failed our check, as it did no better between like cases than predicting no change. On Si its +1/0 levels were on average 0.31 eV too low (28%), and its 0/−1 levels 0.13 eV too high (12%). On SiC those of a C adatom over a second-layer C, which may not be the measured centre, were 2.01 eV too high (62%). Against 46 measured levels of main-group defects in bulk crystals, placed in the middle of such stacks' channels, HSE06 gave a value for 43, and was 0.13 eV off on average (7% of the gap). That missed our marks, but beat predicting no change between like cases. Against 24 measured levels of transition metals placed likewise, HSE06 was 0.18 eV off on average (13% of the gap). That passed our check. Against 9 measured levels in insulators, which are less surely assigned, HSE06 gave a value for 7, and was 0.54 eV off on average (8% of the insulator's calculated gap), mostly too low. That missed our marks, but beat predicting no change between like cases. Against 36 measured valence offsets at insulators, HSE06 was 0.73 eV off on average (36% of their size), mostly too low. That missed our marks, but beat predicting no change between like cases. HSE06's isotropic hyperfine couplings were a median of 22% from 9 measured ones. That missed our marks, but beat predicting no change between like cases."], "members": [{"member": "0%: a dangling bond on Si, backed by three Si (a centre of the Pb family), 1.0 Å into the Si from interface 2, Si(110) under nitrided SiO₂ (at H122), from the valence edge of Si", "HSE06": 1.15, "HISS": 1.21, "r²SCAN": 1.08}, {"member": "25%: a dangling bond on Si, backed by two Si and one Ge, 1.0 Å into the Si₀.₇₅Ge₀.₂₅ from interface 2, strained Si₀.₇₅Ge₀.₂₅(110) under nitrided SiO₂ (at H122), from the valence edge of Si₀.₇₅Ge₀.₂₅", "HSE06": 1.16, "HISS": 1.23, "r²SCAN": 1.1}], "agreement": {"margin": 0.05, "all methods": {"on_each_member's_sign": {"agree": 2, "disagree": 0}, "on_each_pair's_order": {"agree": 0, "disagree": 0, "too_close_to_tell": 1}}, "HISS against HSE06": {"on_each_member's_sign": {"agree": 2, "disagree": 0}, "on_each_pair's_order": {"agree": 0, "disagree": 0, "too_close_to_tell": 1}, "mean_difference": 0.065, "mean_absolute_difference_as_percent_of_the_mean_size": 5.6, "mean_absolute_difference_in_changes_between_members_as_percent_of_their_mean_size": null}, "r²SCAN against HSE06": {"on_each_member's_sign": {"agree": 2, "disagree": 0}, "on_each_pair's_order": {"agree": 0, "disagree": 0, "too_close_to_tell": 1}, "mean_difference": -0.065, "mean_absolute_difference_as_percent_of_the_mean_size": 5.6, "mean_absolute_difference_in_changes_between_members_as_percent_of_their_mean_size": null}}}, {"quantity": "the formation energy of charge −1, in eV, from the site with its H, with atoms exchanged with their elements and the Fermi level at the valence edge that each member names", "methods_and_checks": ["Plane-wave PAW DFT, with waves that fade out about a cutoff of 510 eV and end at 561, the one k-point (¼, ¼, ¼) and 0.01 eV of Gaussian smearing. The meta-GGA r²SCAN and the screened hybrid HSE06 each relaxed all the atoms, at a fixed lattice. Each cell is a periodic stack of 200 to 350 atoms or so, and a charge's images are corrected for in a model of layered dielectrics. Each charge has the lowest form that a search found near that site with the charge kept at the defect. Where a level lies outside the stack's gap, one of its charges is only metastable, and may lie several eV over a form that gives its carrier to the bands. A layer's band edges are calculated apart, in the same functional on a k-mesh, and lined up by the potential at its inner atoms. They are the bulk material's, and lack a thin layer's confinement, though a monolayer's are those of the lone sheet. A crystal's have r²SCAN's shift from spin–orbit coupling, which nothing else has, and a glass's lie in the tails of its bands. Against 10 measured levels of dangling bonds at Si and SiC under SiO₂, HSE06 was 0.58 eV off on average (28% of the gap). That failed our check, as it did no better between like cases than predicting no change. On Si its +1/0 levels were on average 0.31 eV too low (28%), and its 0/−1 levels 0.13 eV too high (12%). On SiC those of a C adatom over a second-layer C, which may not be the measured centre, were 2.01 eV too high (62%). Against 46 measured levels of main-group defects in bulk crystals, placed in the middle of such stacks' channels, HSE06 gave a value for 43, and was 0.13 eV off on average (7% of the gap). That missed our marks, but beat predicting no change between like cases. Against 24 measured levels of transition metals placed likewise, HSE06 was 0.18 eV off on average (13% of the gap). That passed our check. Against 9 measured levels in insulators, which are less surely assigned, HSE06 gave a value for 7, and was 0.54 eV off on average (8% of the insulator's calculated gap), mostly too low. That missed our marks, but beat predicting no change between like cases. Against 36 measured valence offsets at insulators, HSE06 was 0.73 eV off on average (36% of their size), mostly too low. That missed our marks, but beat predicting no change between like cases. HSE06's isotropic hyperfine couplings were a median of 22% from 9 measured ones. That missed our marks, but beat predicting no change between like cases."], "members": [{"member": "0%: a dangling bond on Si, backed by three Si (a centre of the Pb family), 1.0 Å into the Si from interface 2, Si(110) under nitrided SiO₂ (at H122), from the valence edge of Si", "HSE06": 2.07, "HISS": 2.46, "r²SCAN": 1.75}, {"member": "25%: a dangling bond on Si, backed by two Si and one Ge, 1.0 Å into the Si₀.₇₅Ge₀.₂₅ from interface 2, strained Si₀.₇₅Ge₀.₂₅(110) under nitrided SiO₂ (at H122), from the valence edge of Si₀.₇₅Ge₀.₂₅", "HSE06": 1.81, "HISS": 2.19, "r²SCAN": 1.53}], "agreement": {"margin": 0.05, "all methods": {"on_each_member's_sign": {"agree": 2, "disagree": 0}, "on_each_pair's_order": {"agree": 1, "disagree": 0}}, "HISS against HSE06": {"on_each_member's_sign": {"agree": 2, "disagree": 0}, "on_each_pair's_order": {"agree": 1, "disagree": 0}, "mean_difference": 0.385, "mean_absolute_difference_as_percent_of_the_mean_size": 19.8, "mean_absolute_difference_in_changes_between_members_as_percent_of_their_mean_size": 3.8}, "r²SCAN against HSE06": {"on_each_member's_sign": {"agree": 2, "disagree": 0}, "on_each_pair's_order": {"agree": 1, "disagree": 0}, "mean_difference": -0.3, "mean_absolute_difference_as_percent_of_the_mean_size": 15.5, "mean_absolute_difference_in_changes_between_members_as_percent_of_their_mean_size": 15.4}}}]}